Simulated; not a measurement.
{"property": "formation energy and charge levels of a defect in a 2D semiconductor or insulator", "host": "monolayer HfSe₂ (1T)", "formula": "HfSe2", "defect": "vanadium (V) on a site of Hf beside a vacancy on a site of Se", "symbol": "V_Hf–v_Se", "series": ["Atoms on a site of Hf, beside a vacancy on a site of Se, in monolayer HfSe₂, with what is put in changing", "Monolayers with V on the site of a cation beside a vacancy on the site of an anion, with the host changing"], "method": "Plane-wave PAW DFT in our DFT code, on a free-standing monolayer that repeats only in its plane, with no symmetry and no vibrations. r²SCAN+rVV10 made 75 rough relaxations in a cell of 36 sites at one k-point, from different sites, remade bonds, random moves and net spins, and from the lowest neutral shapes among 120 relaxations in a learned potential. The search had no starts from the learned potential PET-MAD. In 3,051 other cases its starts gave a neutral form over 0.1 eV (4% of a typical gap) below the other first starts' in 1.0%, and such a form of another defect in 2.4%. That test covered only neutral states. r²SCAN+rVV10 relaxed the lowest few at each charge in the main cell of 108 sites at Γ, and HSE06, which has no dispersion here, relaxed the lowest few of those, and each charge's shape at the next. r²SCAN+rVV10 also tried HSE06's lowest. rev-vdW-DF2 relaxed only r²SCAN+rVV10's lowest, or failing that HSE06's. Each of these three functionals has its own lattice, which is held. Forces were brought under 0.025 eV/Å. The charges from −2 to +2 were tried. The screened hybrid is a single point on HSE06's structure. It is r²SCAN with a share of exact exchange that follows the sheet's calculated screening, from 8% at short range to 100% at long range. Spin–orbit coupling is only in the values that name it, which are single points with any moment along the normal. Each listed charge's lowest state in the main cell was tested by our DFT code's search for lower electronic states. A charged cell is corrected to a lone defect by our own form of the dielectric-slab correction (after Komsa and others, Phys. Rev. X 4, 031044), with r²SCAN+rVV10's static polarisabilities and the far atoms' potentials.", "lab_check_and_known_error": "This kind missed its lab check for levels, sites and ionisation energies, and passed it for the type of doping. The levels were measured by tunnelling in Mo and W dichalcogenides on substrates, while these sheets are free, and are themselves uncertain by 0.1 to 0.35 eV. With spin–orbit shifts added, HSE06's one-electron levels missed 21 measured depths by 0.30 eV on average (14% of the gap, against a mark of 10%), mostly by being shallower, and ordered 87% of clearly different pairs rightly. Its charge transition levels missed 12 by 0.29 eV (15%), the screened hybrid's by 0.27 (14%), and both ordered only 55% rightly. HSE06 had the measured type of doping in 24 of 26 cases, and the site, shape or spin in 10 of 14, some of them measured on thicker crystals, and two hosts' ionisation energies missed by 3% on average. Before doubtful measurements were set aside those were 25 of 29, 10 of 15 and, for three hosts, 6%. No formation energy was checked against a measurement. In r²SCAN+rVV10, and mostly in Mo and W dichalcogenides, a cell about twice as large moved formation energies and levels by 0.02 eV on average (under 1% of the mean energy or gap), though a shallow carrier's can move by 0.2. In that functional VASP repeated 49 formation energies to 0.02 eV on average (0.7% of their mean size), and 99 levels to under 0.01 eV (0.3% of the gap). In 59 cases from across this kind, a search with three times the starts found an HSE06 state that was over 0.1 eV lower (4% of a typical gap) at 10 of 195 charges, by up to 0.85 eV, though at none in a Mo or W dichalcogenide.", "definitions": "A defect counts as named while its guests stay near their sites and no other atom leaves its own by most of a bond. Other defects of the same atoms, such as swaps, weren't searched in full. Charge transition levels are thermodynamic, between the lowest shapes and spins found at each charge, and include the weakly screened energy of charging a sheet in vacuum. Of the band gaps, only the screened hybrid's and G₀W₀'s have that energy too, so a level just beyond another method's edge (a negative depth) can be inside a free sheet's gap. The screened hybrid's depths can be a few tenths of an eV too large, as its gap is mostly wider than G₀W₀'s and lacks spin–orbit coupling. A substrate or a dielectric would narrow the gap, and make donors and acceptors shallower. A carrier spreads over the cell if its mean weight on the outer half of the atoms is over 60% of that on all. A charge that is only such a carrier isn't counted, and a method that doesn't hold a charge has no value for its levels. A defect that is positive at mid-gap acts as a donor, and one that is negative as an acceptor, while a neutral one may still be a deep trap. There two charges are given where a level lies within 0.1 eV, and a neutral defect's spread carrier counts as given up. The screening length is 2π times the in-plane polarisability. One-electron levels are Kohn–Sham eigenvalues above that method's valence band, aligned by the far atoms with no charge correction. They're among the ten bands on either side of the last filled one, less those that spread over the cell. Without spin or spin–orbit coupling each holds two electrons. HSE06's solid reservoirs have r²SCAN+rVV10's cells, which are scaled to its own minimum unless they hold layers, chains or molecules. In a limit that is rich in one of the host's elements, the monolayer sets the other's, and no further compound is considered. A method in which the monolayer is unstable against its elements has no such limits. Heights count from the bent sheet, and nearest atoms are in Å from the defect's middle, with z along the normal. Moments are Hirshfeld's. A small v is a vacancy.", "notes": ["HSE06 suits metals poorly, so its formation energies that rest on metallic vanadium are less sure, though the levels don't rest on that. In HSE06, r²SCAN+rVV10 and rev-vdW-DF2 that metal has a cohesion of about 3.5, 4.9 and 5.6 eV an atom.", "At the charge -1, r²SCAN+rVV10 didn't hold a further electron at the defect.", "At the charge -2, r²SCAN+rVV10 didn't hold a further electron at the defect."], "host_values": {"lattice_constants_Å": {"HSE06": [3.771], "r²SCAN+rVV10": [3.755], "rev-vdW-DF2": [3.75]}, "bonds_in_HSE06_Å": {"Hf–Se": [2.68]}, "band_gap_eV": {"HSE06": 1.36, "screened hybrid": 2.06, "r²SCAN+rVV10": 0.95, "rev-vdW-DF2": 0.57, "r²SCAN+rVV10 with spin–orbit coupling": 0.78, "G₀W₀ from r²SCAN, on HSE06's structure": 2.03}, "valence_band_from_the_vacuum_eV": {"HSE06": -6.14, "screened hybrid": -6.49, "r²SCAN+rVV10": -5.9, "rev-vdW-DF2": -5.69, "r²SCAN+rVV10 with spin–orbit coupling": -5.71}, "static_screening_length_in_r²SCAN+rVV10_Å": 133.8, "formation_energy_eV_per_formula_unit": {"HSE06": -4.65, "r²SCAN+rVV10": -4.4, "rev-vdW-DF2": -3.82}}, "formation_energy_when_neutral_eV": {"caution": "Some of these results are doubtful; see the notes after them.", "from non-magnetic bcc V, hcp Hf and solid Se (P3_121)": {"HSE06": 3.56, "r²SCAN+rVV10": 4.36, "rev-vdW-DF2": 4.27}, "on the two limits": "They are lower bounds, since a guest's own compounds with the host's elements may form first, which can raise them by several eV.", "Hf-rich, with V from non-magnetic bcc V": {"HSE06": 1.23, "r²SCAN+rVV10": 2.15, "rev-vdW-DF2": 2.36}, "Se-rich, with V from non-magnetic bcc V": {"HSE06": -1.09, "r²SCAN+rVV10": -0.05, "rev-vdW-DF2": 0.45}, "notes_on_the_results": {"caution": ["The defect overlaps its images, so this value depends on the cell's size. In r²SCAN+rVV10 it moves by +0.17 eV from Γ to the zone's boundary."]}}, "energy_to_part_it_into_its_two_neutral_defects_eV": {"HSE06": 2.13, "r²SCAN+rVV10": 1.64, "rev-vdW-DF2": 1.04}, "charge_with_the_Fermi_level_at_mid_gap": {"HSE06": "0", "screened hybrid": "0", "r²SCAN+rVV10": "0", "rev-vdW-DF2": "0"}, "charges_stable_within_the_gap": {"HSE06": [1, 0], "screened hybrid": [2, 1, 0]}, "charge_transition_levels": [{"transition": "(+2/+1)", "from_the_vacuum_eV": {"HSE06": -6.42, "screened hybrid": -6.33, "r²SCAN+rVV10": -6.11, "rev-vdW-DF2": -5.87, "r²SCAN+rVV10 with spin–orbit coupling": -6.09}, "above_the_valence_band_eV": {"HSE06": -0.28, "screened hybrid": 0.16, "r²SCAN+rVV10": -0.21, "rev-vdW-DF2": -0.18, "r²SCAN+rVV10 with spin–orbit coupling": -0.38}, "below_the_conduction_band_eV": {"HSE06": 1.64, "screened hybrid": 1.89, "r²SCAN+rVV10": 1.16, "rev-vdW-DF2": 0.75, "r²SCAN+rVV10 with spin–orbit coupling": 1.16}}, {"transition": "(+1/0)", "from_the_vacuum_eV": {"HSE06": -5.61, "screened hybrid": -5.65, "r²SCAN+rVV10": -5.57, "rev-vdW-DF2": -5.52, "r²SCAN+rVV10 with spin–orbit coupling": -5.56}, "above_the_valence_band_eV": {"HSE06": 0.53, "screened hybrid": 0.84, "r²SCAN+rVV10": 0.33, "rev-vdW-DF2": 0.17, "r²SCAN+rVV10 with spin–orbit coupling": 0.16}, "below_the_conduction_band_eV": {"HSE06": 0.83, "screened hybrid": 1.21, "r²SCAN+rVV10": 0.62, "rev-vdW-DF2": 0.4, "r²SCAN+rVV10 with spin–orbit coupling": 0.62}}], "agreement_of_the_methods": "HSE06, r²SCAN+rVV10 and rev-vdW-DF2 agree on the sign of the formation energy from the elements, and span 0.80 eV, or 18% of the largest. HSE06, screened hybrid, r²SCAN+rVV10 and rev-vdW-DF2 agree on its charge at mid-gap. From the vacuum, the 4 functionals' (+2/+1) levels span 0.55 eV, or 40% of HSE06's gap. From the vacuum, the 4 functionals' (+1/0) levels span 0.13 eV, or 10% of HSE06's gap.", "states": [{"charge": 2, "method": "HSE06", "net_spin_μB": 1, "structure": "One V lies 0.31 Å along the normal and 0.46 Å sideways from a site of Hf, with 5 Se at 2.27, 2.48 (×2) and 2.53 (×2) Å and 4 Hf at 3.51 (×2) and 3.79 (×2) Å. A site of Se is empty, and around it Hf–Hf is 4.30 Å, against 3.77 Å in the perfect sheet. The two sites are 2.68 Å apart. The sheet bends by 0.2 Å across the cell.", "largest_moments_μB": ["V 1.26", "Se -0.13"], "Bader_charges_e": ["V +1.47"], "one_electron_levels_in_the_gap_eV": {"HSE06": ["1.13 (×2): up, empty, 44% on V, 34% on Se, 23% on Hf"], "r²SCAN+rVV10 with spin–orbit coupling": ["0.38: empty", "0.43: empty"]}, "charge_correction_eV": 1.73, "nearest_atoms": ["V 0.00 -1.32 -0.39", "Se 0.00 -3.17 -1.71", "Se 1.69 -1.87 1.34", "Se -1.69 -1.87 1.34", "Se 1.71 0.18 -1.50", "Se -1.71 0.18 -1.50", "Hf 2.15 2.53 -0.38", "Hf -2.15 2.54 -0.38", "Hf 1.96 -4.20 0.04", "Hf -1.96 -4.20 0.04", "Se 1.88 4.47 1.37", "Se -1.88 4.47 1.37", "Se 3.68 1.37 1.41", "Se -3.68 1.37 1.40", "Hf -3.75 -0.87 -0.10", "Hf 3.75 -0.87 -0.10", "Se 0.00 3.43 -1.65"]}, {"charge": 1, "method": "HSE06", "net_spin_μB": 2, "structure": "One V lies 0.23 Å along the normal and 0.31 Å sideways from a site of Hf, with 5 Se at 2.44 and 2.56 (×4) Å and 4 Hf at 3.53 (×2) and 3.72 (×2) Å. A site of Se is empty, and around it Hf–Hf is 4.32 Å, against 3.77 Å in the perfect sheet. The two sites are 2.67 Å apart. The sheet bends by 0.2 Å across the cell.", "largest_moments_μB": ["V 1.90"], "Bader_charges_e": ["V +1.44"], "one_electron_levels_in_the_gap_eV": {"HSE06": [], "r²SCAN+rVV10 with spin–orbit coupling": ["0.56: empty"]}, "charge_correction_eV": 0.44, "nearest_atoms": ["V 0.00 -1.24 -0.32", "Se 0.00 -3.26 -1.69", "Se 1.76 -1.98 1.39", "Se -1.76 -1.98 1.40", "Se -1.77 0.14 -1.56", "Se 1.77 0.14 -1.56", "Hf -2.16 2.47 -0.40", "Hf 2.16 2.46 -0.40", "Hf 1.89 -4.21 -0.03", "Hf -1.89 -4.21 -0.03", "Se -1.88 4.39 1.37", "Se 1.88 4.39 1.36", "Se -3.68 1.31 1.40", "Se 3.68 1.31 1.39", "Hf -3.70 -0.94 -0.08", "Hf 3.70 -0.94 -0.09", "Se 0.00 3.36 -1.66"]}, {"charge": 0, "method": "HSE06", "net_spin_μB": 3, "structure": "One V lies 0.11 Å along the normal and 0.32 Å sideways from a site of Hf, with 5 Se at 2.56 and 2.63 (×4) Å and 4 Hf at 3.43 (×2) and 3.66 (×2) Å. A site of Se is empty, and around it Hf–Hf is 4.33 Å, against 3.77 Å in the perfect sheet. The two sites are 2.68 Å apart. The sheet bends by 0.2 Å across the cell.", "largest_moments_μB": ["V 2.58", "Hf 0.06", "Hf 0.06"], "Bader_charges_e": ["V +1.24"], "one_electron_levels_in_the_gap_eV": {"HSE06": [], "r²SCAN+rVV10 with spin–orbit coupling": ["0.10: filled", "0.15: filled", "0.18: filled"]}, "nearest_atoms": ["V 0.00 -1.25 -0.19", "Se 0.00 -3.30 -1.72", "Se 1.78 0.15 -1.56", "Se -1.78 0.15 -1.56", "Se 1.85 -2.03 1.51", "Se -1.85 -2.03 1.51", "Hf -2.16 2.45 -0.43", "Hf 2.16 2.45 -0.43", "Hf 1.83 -4.14 -0.04", "Hf -1.83 -4.14 -0.04", "Hf 3.64 -0.94 -0.06", "Hf -3.64 -0.94 -0.05", "Se -1.88 4.39 1.35", "Se 1.88 4.39 1.35", "Se 3.68 1.33 1.40", "Se -3.68 1.33 1.40", "Se 0.00 3.37 -1.67"]}], "run_times": ["r²SCAN+rVV10 single point in our DFT code (36 atoms): 17 s on 4 vCPUs (AMD EPYC).", "r²SCAN+rVV10 rough relaxations of the search, up to eight in turn, in our DFT code, 18 runs (35 atoms): 80 to 1,586 s each on 4 vCPUs (AMD EPYC 9755).", "relaxations with a learned potential, and not DFT (35 atoms): 8 s on one shared H100.", "r²SCAN+rVV10 single point in our DFT code, 5 runs (107 to 108 atoms): 53 to 366 s each on 16 vCPUs (AMD EPYC, AMD EPYC 9755, Intel Xeon Platinum 8488C).", "r²SCAN+rVV10 relaxation in our DFT code, 7 runs (107 atoms): 362 to 1,679 s each on 16 vCPUs (AMD EPYC 9755, Intel Xeon 6975P-C).", "HSE06 single point in our DFT code (108 atoms): 14 s on one H200.", "HSE06 relaxation in our DFT code, 5 runs (107 atoms): 23 to 51 s each on one H100.", "HSE06 search for a lower electronic state in our DFT code, 3 runs (107 atoms): 63 to 89 s each on one H100.", "r²SCAN+rVV10 search for a lower electronic state in our DFT code, 3 runs (107 atoms): 717 to 1,124 s each on 16 vCPUs (AMD EPYC 9755).", "screened hybrid single point in our DFT code (108 atoms): 35 s on one H200.", "screened hybrid single point with a search for a lower electronic state in our DFT code, 3 runs (107 atoms): 150 to 238 s each on one H100.", "rev-vdW-DF2 single point in our DFT code (108 atoms): 38 s on 16 vCPUs (AMD EPYC).", "rev-vdW-DF2 relaxation with a search for a lower electronic state in our DFT code, 3 runs (107 atoms): 358 to 499 s each on 16 vCPUs (AMD EPYC 9755, Intel Xeon 6975P-C).", "r²SCAN+rVV10 spin–orbit single point in our DFT code (108 atoms): 21 s on one H100.", "r²SCAN+rVV10 spin–orbit single point with a search for a lower electronic state in our DFT code, 3 runs (107 atoms): 49 to 57 s each on one H100."]}